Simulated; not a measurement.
{"series": "A molecule breaks one of a surface atom's bonds (the etchant: HCl; the proton's relay: none; the surface: Si₀.₅Ge₀.₅(100)-(2×1), with one Cl on each dimer atom; the site: 4; the atom's end groups: Cl; the atom's bonds to the solid: 3; the kind of bond: one to the solid)", "what_changes": "the bond", "about": "These values are gathered from the members' own records, and the series may have further members that aren't given here. A pair of members is compared in the methods that have both. The methods disagree on it if two put it in opposite orders, each by more than any stated margin, and it's otherwise too close to tell if one is within that margin. Signs are counted likewise. A percentage is null where the mean size is within the margin. Agreement between methods doesn't show that they're right.", "quantities": [{"quantity": "the barrier from the lowest earlier minimum on the surface to the saddle, in eV", "methods_and_checks": ["Plane-wave PAW DFT on slabs in VASP 6.6.1, with no zero-point terms. A learned potential proposed the structures, r²SCAN+rVV10 converged them, and any other method is a single point on those. Where 17 saddles from the same search were set against experiments, mostly for small molecules on silicon and metals, r²SCAN+rVV10's energy from the gas was off by 0.38 eV on average (70% of their mean size), and too low in 16. Against seven measured activation energies of eliminations from silanes, halodisilanes and germanes in the gas, r²SCAN+rVV10 with zero-point terms was off by 0.18 eV on average (8%), and missed our mark on the changes between like reactions (0.28 eV off, or about 100% of their mean size). On those molecules ωB97M-V (7%) and CCSD(T) (5%) met our marks. The highest step of one atom's removal didn't predict the measured activation energies of eight whole etches of Si and SiO₂, and missed our mark. Three of those, all by halogens or their atoms, had a stage for which no path to a stable product was found, and the other five were off by 0.8 eV on average (about 80%). These checks, and any counts of repeated searches, are from calculations in our DFT code, another code. The quickest 26 of 28 steps that were searched afresh in both codes had the same sort of outcome, though in one a search found only a part of the path. Their r²SCAN+rVV10 barriers and other energies differed by a mean 0.018 eV (under 2%), and by at most 0.05 eV but for two reaction energies (0.13 and 0.28 eV), whose searches probably found different products. The other 2 weren't compared. RPBE has no dispersion term, so can put a state that dispersion binds, as it does a large adsorbed molecule, far too high. The methods' agreement is therefore also counted without it. A value “on a cluster” is a hybrid's on the slab, corrected to the named method on a cluster that is cut from it, and so isn't independent of that hybrid's."], "members": [{"member": "to *Ge (a back bond)", "note": "Its own record lists a doubt.", "r²SCAN+rVV10": 1.67, "HSE06-D3(BJ)": 1.75, "rev-vdW-DF2": 1.52, "RPBE": 2.23, "ωB97M-V on a cluster": 1.88}, {"member": "to *GeCl (a dimer bond)", "note": "Its own record lists a doubt.", "r²SCAN+rVV10": 1.69, "HSE06-D3(BJ)": 1.78, "rev-vdW-DF2": 1.54, "RPBE": 2.2, "ωB97M-V on a cluster": 1.91}], "agreement": {"margin": 0.03, "all methods but RPBE and ωB97M-V on a cluster": {"on_each_member's_sign": {"agree": 2, "disagree": 0}, "on_each_pair's_order": {"agree": 0, "disagree": 0, "too_close_to_tell": 1}}, "all methods": {"on_each_member's_sign": {"agree": 2, "disagree": 0}, "on_each_pair's_order": {"agree": 0, "disagree": 0, "too_close_to_tell": 1}}, "HSE06-D3(BJ) against r²SCAN+rVV10": {"on_each_member's_sign": {"agree": 2, "disagree": 0}, "on_each_pair's_order": {"agree": 0, "disagree": 0, "too_close_to_tell": 1}, "mean_difference": 0.085, "mean_absolute_difference_as_percent_of_the_mean_size": 5.1, "mean_absolute_difference_in_changes_between_members_as_percent_of_their_mean_size": null}, "rev-vdW-DF2 against r²SCAN+rVV10": {"on_each_member's_sign": {"agree": 2, "disagree": 0}, "on_each_pair's_order": {"agree": 0, "disagree": 0, "too_close_to_tell": 1}, "mean_difference": -0.15, "mean_absolute_difference_as_percent_of_the_mean_size": 8.9, "mean_absolute_difference_in_changes_between_members_as_percent_of_their_mean_size": null}, "RPBE against r²SCAN+rVV10": {"on_each_member's_sign": {"agree": 2, "disagree": 0}, "on_each_pair's_order": {"agree": 0, "disagree": 0, "too_close_to_tell": 1}, "mean_difference": 0.535, "mean_absolute_difference_as_percent_of_the_mean_size": 31.8, "mean_absolute_difference_in_changes_between_members_as_percent_of_their_mean_size": null}, "ωB97M-V on a cluster against r²SCAN+rVV10": {"on_each_member's_sign": {"agree": 2, "disagree": 0}, "on_each_pair's_order": {"agree": 0, "disagree": 0, "too_close_to_tell": 1}, "mean_difference": 0.215, "mean_absolute_difference_as_percent_of_the_mean_size": 12.8, "mean_absolute_difference_in_changes_between_members_as_percent_of_their_mean_size": null}}}, {"quantity": "the largest rise on the whole way from the reactants to the products, any desorption included, in eV", "methods_and_checks": ["Plane-wave PAW DFT on slabs in VASP 6.6.1, with no zero-point terms. A learned potential proposed the structures, r²SCAN+rVV10 converged them, and any other method is a single point on those. Where 17 saddles from the same search were set against experiments, mostly for small molecules on silicon and metals, r²SCAN+rVV10's energy from the gas was off by 0.38 eV on average (70% of their mean size), and too low in 16. Against seven measured activation energies of eliminations from silanes, halodisilanes and germanes in the gas, r²SCAN+rVV10 with zero-point terms was off by 0.18 eV on average (8%), and missed our mark on the changes between like reactions (0.28 eV off, or about 100% of their mean size). On those molecules ωB97M-V (7%) and CCSD(T) (5%) met our marks. The highest step of one atom's removal didn't predict the measured activation energies of eight whole etches of Si and SiO₂, and missed our mark. Three of those, all by halogens or their atoms, had a stage for which no path to a stable product was found, and the other five were off by 0.8 eV on average (about 80%). These checks, and any counts of repeated searches, are from calculations in our DFT code, another code. The quickest 26 of 28 steps that were searched afresh in both codes had the same sort of outcome, though in one a search found only a part of the path. Their r²SCAN+rVV10 barriers and other energies differed by a mean 0.018 eV (under 2%), and by at most 0.05 eV but for two reaction energies (0.13 and 0.28 eV), whose searches probably found different products. The other 2 weren't compared. RPBE has no dispersion term, so can put a state that dispersion binds, as it does a large adsorbed molecule, far too high. The methods' agreement is therefore also counted without it. A value “on a cluster” is a hybrid's on the slab, corrected to the named method on a cluster that is cut from it, and so isn't independent of that hybrid's."], "members": [{"member": "to *Ge (a back bond)", "note": "Its own record lists a doubt.", "r²SCAN+rVV10": 1.67, "HSE06-D3(BJ)": 1.75, "rev-vdW-DF2": 1.52, "RPBE": 2.29, "ωB97M-V on a cluster": 1.88}, {"member": "to *GeCl (a dimer bond)", "note": "Its own record lists a doubt.", "r²SCAN+rVV10": 1.69, "HSE06-D3(BJ)": 1.78, "rev-vdW-DF2": 1.54, "RPBE": 2.24, "ωB97M-V on a cluster": 1.91}], "agreement": {"margin": 0.03, "all methods but RPBE and ωB97M-V on a cluster": {"on_each_member's_sign": {"agree": 2, "disagree": 0}, "on_each_pair's_order": {"agree": 0, "disagree": 0, "too_close_to_tell": 1}}, "all methods": {"on_each_member's_sign": {"agree": 2, "disagree": 0}, "on_each_pair's_order": {"agree": 0, "disagree": 0, "too_close_to_tell": 1}}, "HSE06-D3(BJ) against r²SCAN+rVV10": {"on_each_member's_sign": {"agree": 2, "disagree": 0}, "on_each_pair's_order": {"agree": 0, "disagree": 0, "too_close_to_tell": 1}, "mean_difference": 0.085, "mean_absolute_difference_as_percent_of_the_mean_size": 5.1, "mean_absolute_difference_in_changes_between_members_as_percent_of_their_mean_size": null}, "rev-vdW-DF2 against r²SCAN+rVV10": {"on_each_member's_sign": {"agree": 2, "disagree": 0}, "on_each_pair's_order": {"agree": 0, "disagree": 0, "too_close_to_tell": 1}, "mean_difference": -0.15, "mean_absolute_difference_as_percent_of_the_mean_size": 8.9, "mean_absolute_difference_in_changes_between_members_as_percent_of_their_mean_size": null}, "RPBE against r²SCAN+rVV10": {"on_each_member's_sign": {"agree": 2, "disagree": 0}, "on_each_pair's_order": {"agree": 0, "disagree": 0, "too_close_to_tell": 1}, "mean_difference": 0.585, "mean_absolute_difference_as_percent_of_the_mean_size": 34.8, "mean_absolute_difference_in_changes_between_members_as_percent_of_their_mean_size": null}, "ωB97M-V on a cluster against r²SCAN+rVV10": {"on_each_member's_sign": {"agree": 2, "disagree": 0}, "on_each_pair's_order": {"agree": 0, "disagree": 0, "too_close_to_tell": 1}, "mean_difference": 0.215, "mean_absolute_difference_as_percent_of_the_mean_size": 12.8, "mean_absolute_difference_in_changes_between_members_as_percent_of_their_mean_size": null}}}, {"quantity": "the saddle's energy from the gas, in eV", "methods_and_checks": ["Plane-wave PAW DFT on slabs in VASP 6.6.1, with no zero-point terms. A learned potential proposed the structures, r²SCAN+rVV10 converged them, and any other method is a single point on those. Where 17 saddles from the same search were set against experiments, mostly for small molecules on silicon and metals, r²SCAN+rVV10's energy from the gas was off by 0.38 eV on average (70% of their mean size), and too low in 16. Against seven measured activation energies of eliminations from silanes, halodisilanes and germanes in the gas, r²SCAN+rVV10 with zero-point terms was off by 0.18 eV on average (8%), and missed our mark on the changes between like reactions (0.28 eV off, or about 100% of their mean size). On those molecules ωB97M-V (7%) and CCSD(T) (5%) met our marks. The highest step of one atom's removal didn't predict the measured activation energies of eight whole etches of Si and SiO₂, and missed our mark. Three of those, all by halogens or their atoms, had a stage for which no path to a stable product was found, and the other five were off by 0.8 eV on average (about 80%). These checks, and any counts of repeated searches, are from calculations in our DFT code, another code. The quickest 26 of 28 steps that were searched afresh in both codes had the same sort of outcome, though in one a search found only a part of the path. Their r²SCAN+rVV10 barriers and other energies differed by a mean 0.018 eV (under 2%), and by at most 0.05 eV but for two reaction energies (0.13 and 0.28 eV), whose searches probably found different products. The other 2 weren't compared. RPBE has no dispersion term, so can put a state that dispersion binds, as it does a large adsorbed molecule, far too high. The methods' agreement is therefore also counted without it. A value “on a cluster” is a hybrid's on the slab, corrected to the named method on a cluster that is cut from it, and so isn't independent of that hybrid's."], "members": [{"member": "to *Ge (a back bond)", "note": "Its own record lists a doubt.", "r²SCAN+rVV10": 1.5, "HSE06-D3(BJ)": 1.57, "rev-vdW-DF2": 1.37, "RPBE": 2.29, "ωB97M-V on a cluster": 1.72}, {"member": "to *GeCl (a dimer bond)", "note": "Its own record lists a doubt.", "r²SCAN+rVV10": 1.52, "HSE06-D3(BJ)": 1.6, "rev-vdW-DF2": 1.38, "RPBE": 2.24, "ωB97M-V on a cluster": 1.75}], "agreement": {"margin": 0.03, "all methods but RPBE and ωB97M-V on a cluster": {"on_each_member's_sign": {"agree": 2, "disagree": 0}, "on_each_pair's_order": {"agree": 0, "disagree": 0, "too_close_to_tell": 1}}, "all methods": {"on_each_member's_sign": {"agree": 2, "disagree": 0}, "on_each_pair's_order": {"agree": 0, "disagree": 0, "too_close_to_tell": 1}}, "HSE06-D3(BJ) against r²SCAN+rVV10": {"on_each_member's_sign": {"agree": 2, "disagree": 0}, "on_each_pair's_order": {"agree": 0, "disagree": 0, "too_close_to_tell": 1}, "mean_difference": 0.075, "mean_absolute_difference_as_percent_of_the_mean_size": 5.0, "mean_absolute_difference_in_changes_between_members_as_percent_of_their_mean_size": null}, "rev-vdW-DF2 against r²SCAN+rVV10": {"on_each_member's_sign": {"agree": 2, "disagree": 0}, "on_each_pair's_order": {"agree": 0, "disagree": 0, "too_close_to_tell": 1}, "mean_difference": -0.135, "mean_absolute_difference_as_percent_of_the_mean_size": 8.9, "mean_absolute_difference_in_changes_between_members_as_percent_of_their_mean_size": null}, "RPBE against r²SCAN+rVV10": {"on_each_member's_sign": {"agree": 2, "disagree": 0}, "on_each_pair's_order": {"agree": 0, "disagree": 0, "too_close_to_tell": 1}, "mean_difference": 0.755, "mean_absolute_difference_as_percent_of_the_mean_size": 50.0, "mean_absolute_difference_in_changes_between_members_as_percent_of_their_mean_size": null}, "ωB97M-V on a cluster against r²SCAN+rVV10": {"on_each_member's_sign": {"agree": 2, "disagree": 0}, "on_each_pair's_order": {"agree": 0, "disagree": 0, "too_close_to_tell": 1}, "mean_difference": 0.225, "mean_absolute_difference_as_percent_of_the_mean_size": 14.9, "mean_absolute_difference_in_changes_between_members_as_percent_of_their_mean_size": null}}}, {"quantity": "the adsorption energy, in eV", "methods_and_checks": ["Plane-wave PAW DFT on slabs in VASP 6.6.1, with no zero-point terms. A learned potential proposed the structures, r²SCAN+rVV10 converged them, and any other method is a single point on those. Where 17 saddles from the same search were set against experiments, mostly for small molecules on silicon and metals, r²SCAN+rVV10's energy from the gas was off by 0.38 eV on average (70% of their mean size), and too low in 16. Against seven measured activation energies of eliminations from silanes, halodisilanes and germanes in the gas, r²SCAN+rVV10 with zero-point terms was off by 0.18 eV on average (8%), and missed our mark on the changes between like reactions (0.28 eV off, or about 100% of their mean size). On those molecules ωB97M-V (7%) and CCSD(T) (5%) met our marks. The highest step of one atom's removal didn't predict the measured activation energies of eight whole etches of Si and SiO₂, and missed our mark. Three of those, all by halogens or their atoms, had a stage for which no path to a stable product was found, and the other five were off by 0.8 eV on average (about 80%). These checks, and any counts of repeated searches, are from calculations in our DFT code, another code. The quickest 26 of 28 steps that were searched afresh in both codes had the same sort of outcome, though in one a search found only a part of the path. Their r²SCAN+rVV10 barriers and other energies differed by a mean 0.018 eV (under 2%), and by at most 0.05 eV but for two reaction energies (0.13 and 0.28 eV), whose searches probably found different products. The other 2 weren't compared. RPBE has no dispersion term, so can put a state that dispersion binds, as it does a large adsorbed molecule, far too high. The methods' agreement is therefore also counted without it. A value “on a cluster” is a hybrid's on the slab, corrected to the named method on a cluster that is cut from it, and so isn't independent of that hybrid's."], "members": [{"member": "to *Ge (a back bond)", "note": "Its own record lists a doubt.", "r²SCAN+rVV10": -0.17, "HSE06-D3(BJ)": -0.17, "rev-vdW-DF2": -0.16, "RPBE": 0.06, "ωB97M-V on a cluster": -0.16}, {"member": "to *GeCl (a dimer bond)", "note": "Its own record lists a doubt.", "r²SCAN+rVV10": -0.17, "HSE06-D3(BJ)": -0.18, "rev-vdW-DF2": -0.16, "RPBE": 0.04, "ωB97M-V on a cluster": -0.16}], "agreement": {"margin": 0.03, "all methods but RPBE and ωB97M-V on a cluster": {"on_each_member's_sign": {"agree": 2, "disagree": 0}, "on_each_pair's_order": {"agree": 0, "disagree": 0, "too_close_to_tell": 1}}, "all methods": {"on_each_member's_sign": {"agree": 0, "disagree": 2}, "on_each_pair's_order": {"agree": 0, "disagree": 0, "too_close_to_tell": 1}}, "HSE06-D3(BJ) against r²SCAN+rVV10": {"on_each_member's_sign": {"agree": 2, "disagree": 0}, "on_each_pair's_order": {"agree": 0, "disagree": 0, "too_close_to_tell": 1}, "mean_difference": -0.005, "mean_absolute_difference_as_percent_of_the_mean_size": 2.9, "mean_absolute_difference_in_changes_between_members_as_percent_of_their_mean_size": null}, "rev-vdW-DF2 against r²SCAN+rVV10": {"on_each_member's_sign": {"agree": 2, "disagree": 0}, "on_each_pair's_order": {"agree": 0, "disagree": 0, "too_close_to_tell": 1}, "mean_difference": 0.01, "mean_absolute_difference_as_percent_of_the_mean_size": 5.9, "mean_absolute_difference_in_changes_between_members_as_percent_of_their_mean_size": null}, "RPBE against r²SCAN+rVV10": {"on_each_member's_sign": {"agree": 0, "disagree": 2}, "on_each_pair's_order": {"agree": 0, "disagree": 0, "too_close_to_tell": 1}, "mean_difference": 0.22, "mean_absolute_difference_as_percent_of_the_mean_size": 129.4, "mean_absolute_difference_in_changes_between_members_as_percent_of_their_mean_size": null}, "ωB97M-V on a cluster against r²SCAN+rVV10": {"on_each_member's_sign": {"agree": 2, "disagree": 0}, "on_each_pair's_order": {"agree": 0, "disagree": 0, "too_close_to_tell": 1}, "mean_difference": 0.01, "mean_absolute_difference_as_percent_of_the_mean_size": 5.9, "mean_absolute_difference_in_changes_between_members_as_percent_of_their_mean_size": null}}}, {"quantity": "the reaction energy, in eV", "methods_and_checks": ["Plane-wave PAW DFT on slabs in VASP 6.6.1, with no zero-point terms. A learned potential proposed the structures, r²SCAN+rVV10 converged them, and any other method is a single point on those. Where 17 saddles from the same search were set against experiments, mostly for small molecules on silicon and metals, r²SCAN+rVV10's energy from the gas was off by 0.38 eV on average (70% of their mean size), and too low in 16. Against seven measured activation energies of eliminations from silanes, halodisilanes and germanes in the gas, r²SCAN+rVV10 with zero-point terms was off by 0.18 eV on average (8%), and missed our mark on the changes between like reactions (0.28 eV off, or about 100% of their mean size). On those molecules ωB97M-V (7%) and CCSD(T) (5%) met our marks. The highest step of one atom's removal didn't predict the measured activation energies of eight whole etches of Si and SiO₂, and missed our mark. Three of those, all by halogens or their atoms, had a stage for which no path to a stable product was found, and the other five were off by 0.8 eV on average (about 80%). These checks, and any counts of repeated searches, are from calculations in our DFT code, another code. The quickest 26 of 28 steps that were searched afresh in both codes had the same sort of outcome, though in one a search found only a part of the path. Their r²SCAN+rVV10 barriers and other energies differed by a mean 0.018 eV (under 2%), and by at most 0.05 eV but for two reaction energies (0.13 and 0.28 eV), whose searches probably found different products. The other 2 weren't compared. RPBE has no dispersion term, so can put a state that dispersion binds, as it does a large adsorbed molecule, far too high. The methods' agreement is therefore also counted without it. A value “on a cluster” is a hybrid's on the slab, corrected to the named method on a cluster that is cut from it, and so isn't independent of that hybrid's."], "members": [{"member": "to *Ge (a back bond)", "note": "Its own record lists a doubt. It's to the lowest product found, which is at another bond or site than the path. The path's own is +0.26 eV in r²SCAN+rVV10.", "r²SCAN+rVV10": 0.06, "HSE06-D3(BJ)": 0.15, "rev-vdW-DF2": 0.05, "RPBE": 0.83}, {"member": "to *GeCl (a dimer bond)", "note": "Its own record lists a doubt. It's to the lowest product found. The path's own is -0.13 eV in r²SCAN+rVV10. ", "r²SCAN+rVV10": -0.38, "HSE06-D3(BJ)": -0.36, "rev-vdW-DF2": -0.3, "RPBE": 0.62}], "agreement": {"margin": 0.03, "all methods but RPBE": {"on_each_member's_sign": {"agree": 2, "disagree": 0}, "on_each_pair's_order": {"agree": 1, "disagree": 0}}, "all methods": {"on_each_member's_sign": {"agree": 1, "disagree": 1}, "on_each_pair's_order": {"agree": 1, "disagree": 0}}, "HSE06-D3(BJ) against r²SCAN+rVV10": {"on_each_member's_sign": {"agree": 2, "disagree": 0}, "on_each_pair's_order": {"agree": 1, "disagree": 0}, "mean_difference": 0.055, "mean_absolute_difference_as_percent_of_the_mean_size": 25.0, "mean_absolute_difference_in_changes_between_members_as_percent_of_their_mean_size": 15.9}, "rev-vdW-DF2 against r²SCAN+rVV10": {"on_each_member's_sign": {"agree": 2, "disagree": 0}, "on_each_pair's_order": {"agree": 1, "disagree": 0}, "mean_difference": 0.035, "mean_absolute_difference_as_percent_of_the_mean_size": 20.5, "mean_absolute_difference_in_changes_between_members_as_percent_of_their_mean_size": 20.5}, "RPBE against r²SCAN+rVV10": {"on_each_member's_sign": {"agree": 1, "disagree": 1}, "on_each_pair's_order": {"agree": 1, "disagree": 0}, "mean_difference": 0.885, "mean_absolute_difference_as_percent_of_the_mean_size": 402.3, "mean_absolute_difference_in_changes_between_members_as_percent_of_their_mean_size": 52.3}}}]}